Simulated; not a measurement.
{"formula": "Sc6CoGa2", "space_group": "P-62m", "property": "relaxed structure and formation energy", "method": {"name": "r²SCAN", "program": "dft", "known_error": "On magnetic metals in our tests, it missed measured formation enthalpies by 0.08 eV per atom and volumes by 2% on average. Its competing phases and elements may have used any of our builds. Put on one zero, their energies agreed within 0.13 meV per atom in nine of ten, but about one magnetic run in fifty ended in another state."}, "notes": ["A learned potential took the relaxation's first steps, and DFT finished it. No distortion of lower symmetry was looked for, except any that an order of spins or orbitals brings, so the crystal may be unstable against one.", "The hull is built from a list of measured and predicted phases of these elements, in the same method. Most of those were relaxed by a learned potential and then loosely by DFT, which in a few left the potential's cell as it was.", "In our tests the cohesive energies of 22 transition metals missed by 0.4 eV per atom on average, and a compound carries its elements' errors in proportion.", "The states at the Fermi level are averaged over about 0.1 eV.", "A label such as Sc1 counts that element's sites, in the structure's order.", "The formation energy is relative to hcp Sc (ferromagnetic in r²SCAN, unlike the real metal; the moments lower that metal by about 40 meV per Sc atom), ferromagnetic fcc Co (lower in r²SCAN than its usual form) and α-Ga.", "Our list of phases has no other structure of this formula, so none was compared.", "r²SCAN puts the magnetic metals Cr, Fe and Co too low in energy beside many of their compounds, so one that has been made can seem unstable, most of all where that element is among its competing phases. In our tests, the formation energies of CoSb, Co₂P, Zr₂Co, HfCo₂, FeGe, FeSi and Cr₃Si lay about 0.1 to 0.2 eV per atom above measured ones, but those of Pt's alloys with Cr or Fe (CrPt₃, FePt, FePt₃ and Fe₃Pt) lay about as far below.", "r²SCAN can give a metal moments that are too large, or that the real one lacks, and can choose the wrong order."], "values": {"formation_energy_eV_per_atom": -0.412, "energy_above_hull_meV_per_atom": 53, "cohesive_energy_eV_per_atom": 4.25, "band_gap_eV": 0.0, "states_at_fermi_level_per_eV_per_atom": 0.54, "unenhanced_sommerfeld_coefficient_mJ_per_K2_per_mol_of_atoms": 1.27, "density_g_per_cm3": 4.24, "volume_Å3_per_atom": 20.37, "magnetic_order": "ferromagnetic", "kind_of_order_is_decided_in_this_method": true, "net_moment_μB_per_formula_unit": 2.8, "dimensions_of_bonding": 3, "is_polar": false, "nearest_neighbours_Å": {"Sc–Co": 2.6, "Sc–Ga": 2.96}, "neighbours": {"Sc1": "4 Ga at 2.96 Å, 1 Co at 3.12 Å and 8 Sc (4 at 3.23, 2 at 3.27 and 2 at 3.43 Å)", "Sc2": "2 Co at 2.60 Å (82° apart), 2 Ga at 3.01 Å and 10 Sc at 3.23 to 3.43 Å", "Co": "9 Sc (6 at 2.60 and 3 at 3.12 Å)", "Ga": "9 Sc (6 at 2.96 and 3 at 3.01 Å)"}, "shortest_distances_of_other_pairs_Å": {"Co–Co": 3.43, "Ga–Ga": 3.43}, "lowest_mixture_of_other_formulas": [{"formula": "Sc8CoGa3", "space_group": "P6_3mc", "share_of_atoms": 0.889, "formation_energy_eV_per_atom": -0.498, "structure_is_by_analogy": true}, {"formula": "ScCo", "space_group": "Pm-3m", "share_of_atoms": 0.074, "formation_energy_eV_per_atom": -0.295, "structure_is_from": "the Materials Project"}, {"formula": "Sc", "share_of_atoms": 0.037}], "energy_above_that_mixture_meV_per_atom": 53}, "structure": {"cell": {"a": 7.861, "c": 3.426}, "sites": [["Sc", "3f", 0.3974, 0, 0], ["Sc", "3g", 0.7514, 0, 0.5], ["Co", "1a", 0, 0, 0], ["Ga", "2d", "1/3", "2/3", 0.5]], "relaxed_in": "r²SCAN", "before_relaxation": {"source": "a calculated one from the Alexandria database", "space_group": "P-62m", "cell": {"a": 7.802, "c": 3.48}, "sites": [["Sc", "3f", 0.3957, 0, 0], ["Sc", "3g", 0.7553, 0, 0.5], ["Co", "1a", 0, 0, 0], ["Ga", "2d", "1/3", "2/3", 0.5]]}}, "notes_on_the_results": {"notes": ["The relaxed crystal is itself among the listed phases, one from Alexandria."]}, "run_times": {"relaxation_and_ground_state": ["The learned potential PET-OMat, first guess at the structure, which DFT may not use (9 atoms): 10 s on 4 vCPUs (AMD EPYC).", "r²SCAN single point, 9 runs: from 11 s (9 atoms, 250 k-points, light settings) to 63 s (18 atoms, 30 k-points, spin-polarised) on 4 vCPUs (AMD EPYC), summing to 5.5 min.", "r²SCAN single point, 8 runs (spin-polarised): from 21 s (9 atoms, 735 k-points) to 5.2 min (36 atoms, 144 k-points, light settings) on 16 vCPUs (AMD EPYC), summing to 14 min.", "r²SCAN relaxation, 7 runs (spin-polarised): from 46 s (9 atoms, 275 k-points, 11 steps) to 5.8 min (18 atoms, 120 k-points, 6 steps) on 16 vCPUs (AMD EPYC), summing to 20 min.", "r²SCAN single point with band energies (9 atoms, 735 k-points, bands at 140 k-points, spin-polarised): 35 s on 16 vCPUs (AMD EPYC).", "Together these used 9.5 vCPU-hours."]}}